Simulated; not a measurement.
{"formula": "Na3Ga3GeO8", "space_group": "R-3m", "property": "refractive index and optical absorption", "method": {"name": "r²SCAN by independent particles, moved to HSE06's gap, without excitons, local fields, phonons or spin–orbit coupling", "program": "dft", "known_error": "In our tests on 54 crystals with direct gaps over 1.2 eV, it missed the refractive index measured below the gap by 3% on average, while Abbe numbers were about a quarter too high, and absorption near the edge was often only half the measured."}, "notes": ["The remaining notes are on the crystal's structure and ground state.", "The gap in r²SCAN is typically 20 to 30% too narrow, by our tests."], "structure": {"cell": {"a": 5.874, "c": 16.252}, "sites": [["Na", "9d", 0.5, 0, 0.5], ["Ga", "9e", 0.5, 0, 0], ["Ge", "3a", 0, 0, 0], ["O", "6c", 0, 0, 0.2695], ["O", "18h", 0.1592, 0.8408, 0.0632]], "relaxed_in": "r²SCAN", "starting_structure": "a calculated one from the Alexandria database"}, "values": {"refractive_index_at_long_wavelengths": 1.75, "electronic_permittivity": 3.07, "refractive_index_at_589_nm": 1.77, "refractive_index_at_589_nm_by_polarisation": {"across c": 1.8, "along c": 1.72}, "birefringence_at_long_wavelengths": 0.078, "birefringence_at_589_nm": 0.082, "abbe_number": 52, "onset_of_direct_absorption_at_1_per_μm_eV": 5.6, "onset_above_band_gap_eV": 0.41, "onset_of_direct_absorption_at_10_per_μm_eV": 6.01, "direct_absorption_at_589_nm_per_μm": 0, "efficiency_of_an_ideal_solar_cell_0.5_μm_thick_by_direct_absorption_percent": 0.0}, "ground_state": {"method": "r²SCAN", "program": "dft", "energy_above_hull_meV_per_atom": 10, "magnetic_order": "none"}, "notes_on_the_results": {"notes": ["Every transition is moved up by 1.07 eV, which makes the least direct gap 5.29 eV, as in HSE06. The band gap in HSE06 is 5.19 eV, and without phonons nothing is absorbed between the two.", "The transition across r²SCAN's least direct gap, at Γ, is forbidden or nearly so: its Kane energy 2|p|²/m is under 0.01 eV. The first transition at that point whose mean Kane energy is 1 eV or more lies 0.39 eV higher.", "Direct absorption that is under 1 per μm, but can still matter in a thick piece, begins at the least direct gap of 5.29 eV.", "The polarisations' onsets lie close together: their spread, from where one reaches 1 per μm to where all do, is 0.07 eV.", "Up to 12 eV, the mean ε₂, smoothed by 0.1 eV, has a peak of 5.0 at 11.2 eV.", "The onsets share the error of HSE06's gap. In our tests on crystals other than halides to which it gave 4 to 6 eV, HSE06 missed 14 measured band gaps by 0.4 eV on average, nearly always too narrow, and 28 edges of absorption by as much, either way."]}, "run_times": {"this_property": ["HSE06 single point with band energies (15 atoms, 50 k-points, bands at 3 k-points): 25 s on 16 vCPUs (Intel Xeon).", "r²SCAN single point with independent-particle optics (15 atoms, 100 k-points, 103 bands, k·p interpolation between the k-points): 42 s on 4 vCPUs (Intel Xeon).", "r²SCAN single point with independent-particle optics (15 atoms, 100 k-points, 1 k-point for the optics, 24 empty bands): 14 s on 4 vCPUs (Intel Xeon).", "Together these used 10 vCPU-minutes."]}}